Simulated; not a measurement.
{"formula": "Ca4SnBiH", "space_group": "Cmcm", "property": "electric field gradients and quadrupole couplings", "method": {"name": "r²SCAN+rVV10", "program": "dft", "known_error": "In our tests on 74 crystals, 83 quadrupole couplings of various elements lay typically 10% from the measured ones, and within 25% four times in five, though small ones can be far off."}, "notes": ["The gradients are for atoms at rest. Vzz is the tensor's principal value of largest size. A coupling is the size of eQVzz/h, for the isotope's tabulated quadrupole moment Q (Stone, IAEA, INDC(NDS)-0833, 2021, and for Bi arXiv:2503.19488). A site's number counts its element's sites in the structure's order. The gradients are calculated with harder PAW data than usual, which can change the gradients at elements other than Bi by about a tenth.", "Spin–orbit coupling is left out, which can move the gradients at and beside Sn and Bi. In our tests it moved some heavy elements' by next to nothing, and Bi's in Bi₂Se₃ by over half.", "Our tests had no ²H.", "The remaining notes are on the crystal's structure and ground state.", "Without spin–orbit coupling, the gap in r²SCAN+rVV10 of a compound of Pb, Bi or Po can be far wider than the real one, as it is in PbTe and Bi₂Te₃."], "caution": "Some of these results are doubtful; see the notes after them.", "values": {"sites": {"Ca1": {"Vzz_1e21_V_per_m2": 0.86, "asymmetry": 0.17, "isotope": "43Ca", "quadrupole_coupling_size_MHz": 0.845, "highest_NQR_line_MHz": 0.181}, "Ca2": {"Vzz_1e21_V_per_m2": -1.01, "asymmetry": 0.02, "isotope": "43Ca", "quadrupole_coupling_size_MHz": 1.0, "highest_NQR_line_MHz": 0.214}, "Ca3": {"Vzz_1e21_V_per_m2": -2.89, "asymmetry": 0.69, "isotope": "43Ca", "quadrupole_coupling_size_MHz": 2.86, "highest_NQR_line_MHz": 0.581}, "Sn": {"Vzz_1e21_V_per_m2": -4.87, "asymmetry": 0.67}, "Bi": {"Vzz_1e21_V_per_m2": 4.72, "asymmetry": 0.87, "Vzz_axis": "along a", "isotope": "209Bi", "quadrupole_coupling_size_MHz": 48.1, "highest_NQR_line_MHz": 7.5}, "H": {"Vzz_1e21_V_per_m2": -0.28, "asymmetry": 0.05, "isotope": "2H", "quadrupole_coupling_size_MHz": 0.019, "highest_NQR_line_MHz": 0.015}}}, "structure": {"cell": {"a": 6.708, "b": 17, "c": 6.685}, "sites": [["Ca", "4c", 0, 0.0669, 0.25], ["Ca", "4c", 0, 0.4229, 0.25], ["Ca", "8d", 0.25, 0.25, 0], ["Sn", "4c", 0, 0.88, 0.25], ["Bi", "4c", 0, 0.6143, 0.25], ["H", "4c", 0, 0.264, 0.25]], "relaxed_in": "r²SCAN+rVV10", "starting_structure": "a calculated one from the Alexandria database"}, "ground_state": {"method": "r²SCAN+rVV10", "program": "dft", "energy_above_hull_meV_per_atom": 17, "magnetic_order": "none"}, "notes_on_the_results": {"notes": ["By Löwdin's projections, Bi's p orbital along the axis of Vzz holds 1.41 electrons, and the two across it 1.42 each on average. These counts move charge from anions to cations, so they compare only between sites with like neighbours, and to about 0.03 electron. In our tests an imbalance of under 0.2 electron followed the gradient poorly.", "Where the asymmetry is near 1, Vzz's sign and axis say little.", "The remaining notes are on the crystal's structure and ground state.", "Spin–orbit coupling takes the ground state's density of states at the Fermi level from 0.00 to 0.04 per eV per atom."]}, "run_times": {"this_property": ["r²SCAN+rVV10 single point with electric field gradients (14 atoms, 120 k-points, 800 eV cutoff): 19 s on 16 vCPUs (Intel Xeon).", "r²SCAN+rVV10 single point (14 atoms, 120 k-points): 9 s on 16 vCPUs (Intel Xeon).", "Together these used 7.5 vCPU-minutes."]}}